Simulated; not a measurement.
{"formula": "C11H17N3O4S", "space_group": "P-1", "property": "effective masses", "method": {"name": "r²SCAN+rVV10 without spin–orbit coupling or phonons, as the bare bands' conductivity masses, averaged over each edge's carriers at 300 K", "program": "The DFT code and BoltzTraP2 26.3.1"}, "notes": ["A carrier's mass is the harmonic mean over directions.", "The distance to the next band is the least at one k-point, among the states within 0.1 eV of the edge.", "A density-of-states mass gives the effective density of states at 300 K, and can lie under the conductivity mass where a band isn't parabolic.", "Coordinates of k are in the reciprocal axes of the conventional cell.", "The remaining notes are on the crystal's structure and ground state.", "In a crystal of molecules, the gap in r²SCAN+rVV10 was typically 35 to 45% narrower than by G₀W₀ in our tests."], "values": {"electron_mass_mₑ": 4.7, "electron_masses_by_direction_mₑ": {"at 7° from [11−1]": 2.0, "at 21° from [1−10]": 9.2, "at 8° from [101]": 36}, "electron_density_of_states_mass_mₑ": 5.6, "effective_density_of_conduction_states_at_300_K_per_cm3": 3.3e+20, "conduction_bottom_at": "zone-boundary point k = (0.5, 0.5, 0.5)", "distance_to_the_next_conduction_band_eV": 0.01, "hole_mass_mₑ": 15, "hole_masses_by_direction_mₑ": {"at 11° from b": 7.4, "at 30° from the normal to the bc plane": 24, "at 16° from the normal to the ab plane": 37}, "hole_density_of_states_mass_mₑ": 9.7, "effective_density_of_valence_states_at_300_K_per_cm3": 7.6e+20, "valence_top_at": "zone-boundary point k = (0.5, 0, 0.5)", "distance_to_the_next_valence_band_eV": 0.01}, "structure": {"cell": {"a": 7.193, "b": 9.528, "c": 10.816, "alpha": 73.64, "beta": 72.39, "gamma": 70.26}, "sites": [["C", "2i", 0.0352, 0.1132, 0.2546], ["C", "2i", 0.0553, 0.2312, 0.5616], ["C", "2i", 0.142, 0.1787, 0.1255], ["C", "2i", 0.1584, 0.3259, 0.1048], ["C", "2i", 0.2267, 0.6063, 0.0647], ["C", "2i", 0.2275, 0.0959, 0.0239], ["C", "2i", 0.2683, 0.389, 0.9843], ["C", "2i", 0.3327, 0.1603, 0.9026], ["C", "2i", 0.3564, 0.306, 0.8824], ["C", "2i", 0.3678, 0.4877, 0.681], ["C", "2i", 0.3906, 0.9453, 0.8127], ["H", "2i", 0.0574, 0.8113, 0.6766], ["H", "2i", 0.0614, 0.6338, 0.0961], ["H", "2i", 0.115, 0.5619, 0.3967], ["H", "2i", 0.0934, 0.3864, 0.1856], ["H", "2i", 0.1816, 0.0057, 0.5429], ["H", "2i", 0.2069, 0.716, 0.3002], ["H", "2i", 0.2099, 0.9831, 0.042], ["H", "2i", 0.2293, 0.952, 0.8387], ["H", "2i", 0.4842, 0.8082, 0.5019], ["H", "2i", 0.2731, 0.7108, 0.0269], ["H", "2i", 0.2829, 0.5802, 0.7339], ["H", "2i", 0.2959, 0.5387, 0.1474], ["H", "2i", 0.2663, 0.453, 0.645], ["H", "2i", 0.3993, 0.8556, 0.3778], ["H", "2i", 0.4655, 0.8633, 0.8883], ["H", "2i", 0.4635, 0.9116, 0.7175], ["H", "2i", 0.4834, 0.5241, 0.5983], ["O", "2i", 0.3007, 0.5274, 0.9576], ["O", "2i", 0.3563, 0.845, 0.4734], ["O", "2i", 0.4175, 0.0917, 0.797], ["O", "2i", 0.4743, 0.3598, 0.7654], ["N", "2i", 0.0481, 0.9701, 0.2848], ["N", "2i", 0.0715, 0.0807, 0.5987], ["N", "2i", 0.0938, 0.6766, 0.3673], ["S", "2i", 0.2243, 0.2951, 0.4273]], "relaxed_in": "r²SCAN+rVV10", "starting_structure": "a measured one from the Crystallography Open Database"}, "ground_state": {"method": "r²SCAN+rVV10", "program": "dft", "energy_above_hull_meV_per_atom": 241, "magnetic_order": "none"}, "notes_on_the_results": {"notes": ["The remaining notes are on the crystal's structure and ground state.", "Its volume ends 6% smaller than in the measured structure from which it began. The calculation leaves out thermal and zero-point expansion."], "on_the_method": {"known_error": "We have no test on crystals of molecules or on bands as narrow as its electrons' and holes', whose masses depend strongly on the functional, and whose real carriers often hop as small polarons."}}, "run_times": {"this_property": ["r²SCAN+rVV10 single point with band energies, 6 runs (72 atoms, 18 k-points): from 15 s (bands at 1 k-point) to 93 s (bands at 293 k-points) on 16 vCPUs, summing to 5.1 min.", "BoltzTraP2, band interpolation and Boltzmann transport (72 atoms, 6 bands, 468 irreducible k-points): 4 s on 4 vCPUs (AMD EPYC).", "Together these used 81 vCPU-minutes."]}}